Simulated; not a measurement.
{"formula": "YBiRuO6", "space_group": "P-31c", "property": "Mössbauer parameters", "of": {"nucleus": "99Ru"}, "method": {"name": "r²SCAN", "program": "dft", "known_error": "In our tests its isomer shifts missed 11 measured ones by 0.06 mm/s on average, of a range of 1.9."}, "notes": ["The parameters are for atoms at rest. Velocities are for the γ ray of 89.4 keV. The coupling is eQVzz, for the excited level's tabulated quadrupole moment Q of +231 mb (Stone, IAEA, INDC(NDS)-0833, 2021).", "The hyperfine field rests on the calculated magnetic order, leaves out its orbital and dipolar parts, which can be as large, and isn't given as a value. In our tests on two oxides, with parallel spins, it was 0.9 and 2.9 times the measured one.", "The isomer shift is against Ru metal, from the density at the nucleus by a straight line that is fitted to the measured shifts of 11 sites. Four of those are complex ions, which we calculated in salts of our own choice. We haven't compared this nucleus's calculated couplings with measured ones.", "Spin–orbit coupling is left out, which can move the gradients at and beside Bi. In our tests it moved some heavy elements' by next to nothing, and Bi's in Bi₂Se₃ by over half.", "The gradients are those of the magnetic state, whose order, uneven filling of the orbitals or slight distortion can give a site a gradient or an asymmetry that the structure's symmetry forbids.", "The gradient at Ru depends on how its open d shell is filled, which spin–orbit coupling, left out here, can change. In our tests on four salts of Fe with nearly degenerate d orbitals, the splittings were mostly 1.6 to 3 times too large.", "The remaining notes are on the crystal's structure and ground state.", "Without a U, r²SCAN can turn an insulating oxide or halide with moments into a metal.", "The magnetic orders were compared without spin–orbit coupling, which is strong on Ru, and can change which is lowest.", "r²SCAN can give a metal moments that are too large, or that the real one lacks, and can choose the wrong order."], "structure": {"cell": {"a": 5.486, "c": 9.245}, "sites": [["Y", "2c", "1/3", "2/3", 0.25], ["Bi", "2b", 0, 0, 0], ["Ru", "2d", "2/3", "1/3", 0.25], ["O", "12i", 0.0405, 0.3738, 0.6322]], "relaxed_in": "r²SCAN", "starting_structure": "a calculated one from the Alexandria database"}, "values": {"sites": {"Ru": {"isomer_shift_mm_per_s": 0.12, "quadrupole_coupling_mm_per_s": -0.04, "Vzz_1e21_V_per_m2": -0.46, "asymmetry": 0, "Vzz_axis": "along c", "contact_hyperfine_field_T": null}}}, "ground_state": {"method": "r²SCAN", "program": "dft", "energy_above_hull_meV_per_atom": 112, "magnetic_order": "ferromagnetic"}, "notes_on_the_results": {"notes": ["At Ru the calculation gives a contact hyperfine field of −41.1 T, counted as positive along the crystal's net spin moment.", "By Löwdin's projections, Ru's d orbitals hold 5.95 electrons, and dxy + dx²−y² − (dxz + dyz)/2 − dz² is −0.02, with z along the axis of Vzz. These counts move charge from anions to cations, so they compare only between sites with like neighbours, and to about 0.03 electron. A positive imbalance makes Vzz more positive, but uneven p orbitals, which aren't counted, often outweigh it."]}, "run_times": {"this_property": ["r²SCAN single point with electric field gradients, 2 runs (18 atoms, spin-polarised): 26 s (486 k-points) and 48 s (1,008 k-points) on 16 vCPUs (AMD EPYC).", "r²SCAN single point (18 atoms, 600 k-points, spin-polarised): 33 s on 16 vCPUs (AMD EPYC).", "Together these used 29 vCPU-minutes."]}}